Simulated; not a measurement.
{"formula": "YMg2Pd4Zn", "space_group": "R-3m", "property": "relaxed structure and formation energy", "method": {"name": "r²SCAN", "program": "dft", "known_error": "On alloys and other crystals with few anions or none in our tests, it missed measured formation enthalpies by 0.05 eV per atom and volumes by 1.5% on average. Its competing phases and elements may have used any of our builds. Put on one zero, their energies agreed within 0.13 meV per atom in nine of ten, but about one magnetic run in fifty ended in another state."}, "notes": ["A learned potential took the relaxation's first steps, and DFT finished it. No distortion of lower symmetry was looked for, except any that an order of spins or orbitals brings, so the crystal may be unstable against one.", "The hull is built from a list of measured and predicted phases of these elements, in the same method. Most of those were relaxed by a learned potential and then loosely by DFT, which in a few left the potential's cell as it was.", "In our tests the cohesive energies of 22 transition metals missed by 0.4 eV per atom on average, and a compound carries its elements' errors in proportion.", "The states at the Fermi level are averaged over about 0.1 eV.", "A label such as Pd1 counts that element's sites, in the structure's order.", "Our list of phases has no other structure of this formula, so none was compared."], "structure": {"cell": {"a": 4.524, "c": 22.864}, "sites": [["Y", "3a", 0, 0, 0], ["Mg", "6c", 0, 0, 0.2431], ["Pd", "6c", 0, 0, 0.1273], ["Pd", "6c", 0, 0, 0.3884], ["Zn", "3b", 0, 0, 0.5]], "relaxed_in": "r²SCAN", "before_relaxation": {"source": "a calculated one from the Alexandria database", "space_group": "R-3m", "cell": {"a": 4.564, "c": 23.006}, "sites": [["Y", "3a", 0, 0, 0], ["Mg", "6c", 0, 0, 0.2439], ["Pd", "6c", 0, 0, 0.1273], ["Pd", "6c", 0, 0, 0.3873], ["Zn", "3b", 0, 0, 0.5]]}}, "values": {"formation_energy_eV_per_atom": -0.695, "energy_above_hull_meV_per_atom": 73, "cohesive_energy_eV_per_atom": 3.87, "band_gap_eV": 0.0, "states_at_fermi_level_per_eV_per_atom": 0.42, "unenhanced_sommerfeld_coefficient_mJ_per_K2_per_mol_of_atoms": 1.0, "density_g_per_cm3": 7.73, "volume_Å3_per_atom": 16.88, "magnetic_order": "none", "dimensions_of_bonding": 3, "is_polar": false, "nearest_neighbours_Å": {"Pd–Zn": 2.55, "Mg–Pd": 2.65, "Y–Pd": 2.9}, "neighbours": {"Y": "8 Pd (6 at 2.90 and 2 at 2.91 Å) and 6 Mg at 3.33 Å", "Mg": "8 Pd (7 at 2.65 to 2.75 and 1 at 3.32 Å), 3 Zn at 3.14 Å and 3 Y at 3.33 Å", "Pd1": "4 Mg (1 at 2.65 and 3 at 2.75 Å), 3 Zn at 2.76 Å, 1 Y at 2.91 Å and 6 Pd (3 at 3.09 and 3 at 3.17 Å)", "Pd2": "1 Zn at 2.55 Å, 4 Mg (3 at 2.73 and 1 at 3.32 Å), 3 Y at 2.90 Å and 3 Pd at 3.09 Å", "Zn": "8 Pd (2 at 2.55 and 6 at 2.76 Å) and 6 Mg at 3.14 Å"}, "lowest_mixture_of_other_formulas": [{"formula": "MgPd", "space_group": "Pm-3m", "share_of_atoms": 0.5, "formation_energy_eV_per_atom": -0.717, "structure_is_from": "the Materials Project"}, {"formula": "YPd2Zn", "space_group": "P6_3/mmc", "share_of_atoms": 0.5, "formation_energy_eV_per_atom": -0.82, "structure_is_by_analogy": true}], "energy_above_that_mixture_meV_per_atom": 73}, "notes_on_the_results": {"notes": ["The formation energy is relative to hcp Y (ferromagnetic in r²SCAN, unlike the real metal; the moments lower that metal by about 40 meV per Y atom), hcp Mg, fcc Pd (ferromagnetic in r²SCAN, unlike the real metal; the moments lower that metal by about 10 meV per Pd atom) and hcp Zn.", "No lower state came from starting with parallel spins."]}, "run_times": {"relaxation_and_ground_state": ["The learned potential PET-MAD, first guess at the structure, which DFT may not use (8 atoms): 15 s on 4 vCPUs (Intel Xeon).", "r²SCAN single point, 5 runs (8 atoms): from 5 s (256 k-points, light settings) to 17 s (256 k-points, spin-polarised, light settings) on 4 vCPUs (Intel Xeon), summing to 50 s.", "r²SCAN relaxation (8 atoms, 256 k-points, 6 steps): 13 s on 4 vCPUs (Intel Xeon).", "r²SCAN single point with band energies (8 atoms, 392 k-points, bands at 180 k-points): 5 s on 16 vCPUs (AMD EPYC).", "Together these used 6.5 vCPU-minutes."]}}